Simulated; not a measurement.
{"material": "amorphous Zr₃₂Si₁₇Te₅₁ oxide", "nominal_atomic_percent": {"O": 66.67, "Si": 5.67, "Te": 17.0, "Zr": 10.67}, "how_its_cells_were_made": "The learned potential PET-MAD-S 1.6 cooled 6 melts of about 100 atoms (starting temperature 3300 to 4000 K) at 73 to 89 K/ps, with its pressure corrected to DFT's, to 45% of their starting temperature, and then to 300 K in a few ps. VASP, in r²SCAN+rVV10 without spin, then relaxed each glass's atoms and volume at 0 K. Springs kept the hot anions from pairing. So fast a quench leaves more disorder than a real glass has, and the composition may really crystallise or unmix.", "cell": "Number 5 of 6. One cell's values scatter about the glass's.", "atoms_in_the_cell": {"O": 66, "Si": 5, "Te": 17, "Zr": 11}, "structure": {"method": "A learned potential's quench, last relaxed in r²SCAN+rVV10 by our DFT code.", "cubic_cell_side_angstrom": 11.41, "positions_angstrom": {"O": [[4.7, 2.08, 1.64], [5.89, 4.03, 7.32], [10.19, 6.68, 6.7], [10.82, 6.82, 3.33], [6.65, 0.49, 2.19], [11.16, 0.43, 0.01], [0.39, 2.7, 6.65], [0.52, 10.85, 5.22], [10.5, 5.13, 9.49], [0.27, 8.78, 1.09], [4.93, 5.92, 1.05], [7.25, 2.9, 1.32], [5.65, 6.56, 9.96], [11.27, 10.26, 7.7], [9.36, 4.63, 0.9], [11.24, 1.26, 8.67], [4.68, 0.84, 6.61], [6.05, 6.06, 5.77], [2.62, 0.8, 0.68], [1.38, 4.6, 4.58], [4.19, 3.24, 5.3], [6.19, 2.42, 3.81], [5.89, 4.96, 3.35], [8.88, 1.28, 3.85], [3.34, 8.2, 9.35], [8.19, 6.67, 10.92], [4.25, 10.92, 9.87], [2.28, 1.68, 5.63], [4.62, 7.95, 6.97], [6.06, 1.48, 8.81], [3.45, 5.49, 6.42], [3.07, 3.12, 8.04], [1.34, 3.65, 9.93], [9.59, 9.18, 10.58], [3.48, 5.27, 9.75], [5.14, 9.75, 5.16], [3.43, 6.52, 3.34], [0.87, 10.05, 10.12], [10.33, 9.4, 3.78], [0.81, 7.65, 8.19], [8.48, 7.57, 4.36], [2.32, 0.17, 8.15], [5.35, 8.67, 11.28], [0.49, 2.86, 1.15], [0.73, 11.03, 2.63], [7.61, 10.88, 5.78], [3.76, 2.57, 10.28], [9.2, 11.16, 1.56], [1.15, 5.14, 2.2], [3.05, 9.6, 0.73], [8.77, 10.44, 8.25], [7.38, 8.44, 6.73], [1.53, 8.76, 3.74], [2.35, 2.56, 2.96], [0.8, 5.02, 7.41], [1.23, 7.0, 5.72], [8.84, 0.78, 10.4], [7.65, 6.26, 8.19], [8.21, 4.65, 5.38], [7.43, 3.89, 10.18], [9.06, 8.11, 1.83], [9.21, 3.06, 7.65], [2.63, 9.64, 6.6], [10.33, 2.92, 10.53], [7.36, 2.26, 6.18], [9.91, 0.7, 6.36]], "Si": [[6.2, 2.08, 2.25], [0.49, 10.01, 3.86], [0.38, 6.58, 7.05], [9.68, 7.94, 3.36], [2.91, 3.78, 9.54]], "Te": [[4.98, 5.95, 7.37], [9.18, 2.42, 5.7], [8.17, 11.12, 3.1], [3.58, 8.54, 5.5], [4.66, 10.41, 0.21], [0.64, 3.51, 3.0], [5.2, 6.58, 2.76], [6.29, 9.96, 6.76], [9.53, 10.2, 6.56], [7.29, 7.52, 9.54], [10.24, 7.87, 0.31], [11.11, 4.56, 11.2], [7.51, 4.69, 0.45], [9.67, 1.51, 0.51], [2.95, 2.58, 1.03], [4.02, 1.38, 4.95], [3.96, 7.08, 10.78]], "Zr": [[10.4, 10.98, 9.57], [4.05, 1.18, 8.66], [1.85, 9.3, 8.55], [8.28, 6.56, 6.11], [2.19, 3.84, 6.22], [0.82, 0.65, 6.86], [7.2, 2.94, 8.38], [1.36, 6.64, 3.74], [1.22, 10.59, 0.77], [6.29, 3.97, 5.16], [11.1, 3.36, 8.48]]}}, "density": {"method": "The volume that VASP's r²SCAN+rVV10 gave after the learned potential's quench.", "known_error": "It was 4% from the measured density (root mean square) in 45 oxide glasses and dense films.", "g_per_cm3": 4.88}, "thermal_conductivity": {"method": "Calculated by the harmonic theory of Allen and Feldman, in r²SCAN+rVV10 without spin, by our plane-wave PAW DFT code. That relaxed the cell's atoms again at its volume, to 0.003 eV/Å, and found its force constants by perturbation theory, at 500 eV and Γ. They were interpolated to 4×4×4 wavevectors, with the long-ranged forces of the Born charges. A mode's diffusivity sums its couplings to the others by the heat flux, and we gave that sum's delta function a Gaussian's standard deviation of 1.1 meV, which is four spacings of the lower half of the modes. The modes have Bose–Einstein statistics, and the structure is frozen at every temperature. Anharmonicity, the long free paths of sound waves, any electrons' heat and a film's interfaces are left out.", "known_error": "It usually reads low, and it failed its check on films. For about 55 bulk oxide glasses at room temperature, it gave a median 0.8 of the measured value, and 0.65 to 1.1 for eight in ten. About a quarter of those were measured as diffusivities, which we multiplied by our own heat capacities. For 19 oxide and nitride films the median was 0.8 too, but that range was 0.5 to 1.6, and it predicted the changes between one laboratory's films no better than assuming none. In–Zn and In–Ga–Zn oxides read 0.45 to 0.75, and no oxide of Hf or Zr could be checked. Other temperatures are nearly unchecked, and the cold values can be much lower still, as Si₃N₄'s was at 100 K.", "at_300_k_w_per_m_k": 0.598, "along_x_y_and_z_at_300_k_w_per_m_k": [0.62, 0.545, 0.629], "by_temperature_w_per_m_k": {"100 K": 0.317, "150 K": 0.429, "200 K": 0.506, "250 K": 0.559, "300 K": 0.598, "400 K": 0.647, "500 K": 0.675, "600 K": 0.692}}, "dielectric_response": {"method": "Perturbation theory in r²SCAN+rVV10 by our DFT code, on a shifted 2×2×2 mesh, with the ions' part from the harmonic modes at Γ. One soft mode can dominate that part in a cell.", "known_error": "These weren't themselves checked against measurements. In 356 oxide cells both constants were a median 2% above those of a method in VASP, whose static constant erred by about 25% against measured oxides. That one was 1.6 to 1.8 times too high for five of nine films with much La or Zr, and only 0.4 to 0.6 of the four highest measured constants, those of Nb₂O₅, SrTa₂O₆, LaLuO₃ and a bismuth borate.", "electronic_dielectric_constant": 4.0, "static_dielectric_constant": 16.2, "mean_born_charges_e": {"O": -2.21, "Si": 3.9, "Te": 4.09, "Zr": 5.18}}, "run_times": ["r²SCAN+rVV10 relaxation, perturbation theory with a field and Allen–Feldman sums in our DFT code (99 atoms): 722 s on 16 vCPUs (AMD EPYC)."]}